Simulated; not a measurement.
{"formula": "Cs2LiNbSe4", "space_group": "Fddd", "property": "orbital make-up of the electronic states", "method": {"name": "r²SCAN+rVV10, with Löwdin's projections of the states", "program": "our DFT code", "known_error": "In our tests on 61 crystals, our DFT code and VASP agreed within 0.05 eV on a centre and 1 point on a share nine times in ten, but another choice of orbitals often changes a share by 10 to 60% of itself, and typically moves a centre by 0.1 eV, or by 0.3 for an early metal's d and 0.7 for a metal's p."}, "notes": ["Our DFT code projects the states on free atoms' orbitals, made orthogonal by Löwdin's method, and our own script averages over energy, so counts and shares are approximate.", "A shell's centre is the mean energy of the middle 80% of its filled states, over all its element's atoms, and its marks are the means around their 10% and 90% points. Its count includes its share of the bonds, so a formally empty shell has one too.", "Energies are from the valence-band top, and states are counted down to −17 eV. A shell may have gaps between its marks, so its centre is a mean and needn't be a level. Weight in a distant band can pull a mark far out, and the centre too.", "The shares of the highest filled and the lowest empty state are means over any states that are degenerate with them. Those within 0.3 eV can differ, since a flatter band nearby can outweigh that state.", "The rest of the states lies in shells that aren't named, such as most elements' outer s, or in no orbital, as between the atoms. Most metals' empty p shells aren't projected on, so their neighbours' counts and shares take in part of that weight.", "The empty d shell of Cs isn't projected on, so the other atoms' shares take in part of that weight.", "These states are calculated without spin–orbit coupling, which would split Cs 5p and Se 4p.", "The remaining notes are on the crystal's structure and ground state.", "The gap in r²SCAN+rVV10 is typically 20 to 30% too narrow, by our tests."], "structure": {"origin_choice": 2, "cell": {"a": 6.191, "b": 14.155, "c": 25.219}, "sites": [["Cs", "16g", 0.125, 0.125, 0.4466], ["Li", "8a", 0.125, 0.125, 0.125], ["Nb", "8b", 0.125, 0.125, 0.625], ["Se", "32h", 0.1049, 0.2783, 0.9292]], "relaxed_in": "r²SCAN+rVV10", "starting_structure": "a calculated one from the Open Quantum Materials Database"}, "values": {"filled_shells": {"Cs 5p": {"electrons_per_atom": 6.0, "centre_eV": -7.67, "lower_mark_eV": -7.8, "upper_mark_eV": -7.6}, "Nb 4d": {"electrons_per_atom": 4.0, "centre_eV": null, "lower_mark_eV": null, "upper_mark_eV": -1.7}, "Se 4p": {"electrons_per_atom": 4.8, "centre_eV": -1.42, "lower_mark_eV": -2.4, "upper_mark_eV": -0.3}}, "shares_within_0.3_eV_of_the_valence_band_top_percent": {"Se 4p": 97, "Nb 4d": 1, "the rest": 2}, "shares_within_0.3_eV_of_the_conduction_band_bottom_percent": {"Nb 4d": 63, "Se 4p": 25, "the rest": 12}, "shares_of_the_highest_filled_state_percent": {"Se 4p": 99, "the rest": 1}, "shares_of_the_lowest_empty_state_percent": {"Nb 4d": 65, "Se 4p": 21, "the rest": 15}}, "ground_state": {"method": "r²SCAN+rVV10", "program": "our DFT code", "energy_above_hull_meV_per_atom": 0, "magnetic_order": "none"}, "notes_on_the_results": {"notes": ["Part of Nb 4d lies far down, among the s bands, which pull its lower mark down to −6.7 eV, and can pull its centre too, which comes out at −2.08 eV, so neither is given as a value.", "The highest energy at which Cs 5p holds most of the states is −7.51 eV, and the next band begins 4.80 eV above that."]}, "run_times": {"this_property": ["Our DFT code, r²SCAN+rVV10 single point with density of states (16 atoms, 5×5×5 k-mesh, 10×10×10 k-mesh for the density of states): 47 s on 16 vCPUs (AMD EPYC)."]}}